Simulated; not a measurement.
{"formula": "NaLiNi2F6", "space_group": "R3", "property": "orbital make-up of the electronic states", "method": {"name": "r²SCAN+U (U = 2.4 eV on Ni), with Löwdin's projections of the states", "program": "our DFT code", "known_error": "In our tests on eleven compounds of Cr to Ni, VASP's U, which acts on other orbitals than our DFT code's, gave the d states 1 to 9 points more of the valence edge, in one made the lowest empty state another band's, and moved the d states' centre up by up to 0.4 eV and the anion's p down by up to 0.6 in the five where those were compared, while another choice of orbitals often changes a share by 10 to 60% of itself."}, "notes": ["Our DFT code projects the states on free atoms' orbitals, made orthogonal by Löwdin's method, and our own script averages over energy, so counts and shares are approximate.", "A shell's centre is the mean energy of the middle 80% of its filled states, over all its element's atoms, and its marks are the means around their 10% and 90% points. Its count includes its share of the bonds, so a formally empty shell has one too.", "What a shell has below the lowest energy that is counted, as in the 2s bands of N, O and F, is left out, so its count can be short.", "Energies are from the valence-band top, and states are counted down to −12 eV. A shell may have gaps between its marks, so its centre is a mean and needn't be a level. Weight in a distant band can pull a mark far out, and the centre too.", "The U lowers the filled states of the shell that it acts on and raises the empty ones, so these figures depend on its size.", "The shares of the highest filled and the lowest empty state are means over any states that are degenerate with them. Those within 0.3 eV can differ, since a flatter band nearby can outweigh that state.", "The rest of the states lies in shells that aren't named, such as most elements' outer s, or in no orbital, as between the atoms. Most metals' empty p shells aren't projected on, so their neighbours' counts and shares take in part of that weight.", "The remaining notes are on the crystal's structure and ground state.", "In our tests on five chlorides and bromides, the gap in r²SCAN with a U was up to 1.5 eV too narrow. We have tested no fluoride, whose gap may be several eV too narrow.", "r²SCAN+U can choose the wrong magnetic order, or give one to a crystal that really has none."], "structure": {"cell": {"a": 5.233, "c": 13.82}, "sites": [["Na", "3a", 0, 0, 0], ["Li", "3a", 0, 0, 0.487], ["Ni", "3a", 0, 0, 0.2837], ["Ni", "3a", 0, 0, 0.788], ["F", "9b", 0.0078, 0.3658, 0.5407], ["F", "9b", 0.0184, 0.6136, 0.0456]], "relaxed_in": "r²SCAN+U (U = 2.4 eV on Ni)", "starting_structure": "a calculated one from the Alexandria database"}, "values": {"filled_shells": {"Ni 3d": {"electrons_per_atom": 8.1, "centre_eV": -1.54, "lower_mark_eV": -4.6, "upper_mark_eV": -0.1}, "F 2p": {"electrons_per_atom": 5.8, "centre_eV": -2.85, "lower_mark_eV": -4.7, "upper_mark_eV": -1.0}}, "shares_within_0.3_eV_of_the_valence_band_top_percent": {"Ni 3d": 73, "F 2p": 26, "the rest": 1}, "shares_within_0.3_eV_of_the_conduction_band_bottom_percent": {"Ni 3d": 89, "F 2p": 8, "the rest": 3}, "shares_of_the_highest_filled_state_percent": {"Ni 3d": 70, "F 2p": 30, "the rest": 1}, "shares_of_the_lowest_empty_state_percent": {"Ni 3d": 88, "F 2p": 5, "the rest": 7}}, "ground_state": {"method": "r²SCAN+U", "program": "our DFT code", "energy_above_hull_meV_per_atom": 28, "magnetic_order": "ferrimagnetic"}, "notes_on_the_results": {"notes": ["The remaining notes are on the crystal's structure and ground state.", "Its opposed Ni moments are equal, as in an antiferromagnet, and it counts as ferrimagnetic only because no symmetry relates their sites."]}, "run_times": {"this_property": ["Our DFT code, r²SCAN+U single point with density of states (10 atoms, 6×6×6 k-mesh, 13×13×13 k-mesh for the density of states, spin-polarised): 53 s on 16 vCPUs (Intel Xeon)."]}}